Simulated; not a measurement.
{"formula": "La2Pt2Sb", "space_group": "P4/mbm", "property": "Bader charges", "method": {"name": "r²SCAN, with Bader's analysis of the density", "program": "our DFT code", "known_error": "In our tests on over 100 crystals, our DFT code's and VASP's mean charges of an element differed by 0.01 e in the median, and by about 0.3 e at most, in perchlorates, where our DFT code's match a calculation with all the electrons."}, "notes": ["A Bader charge is not an oxidation state: in a salt it's usually smaller, and in an alloy it also counts how the atoms share the space.", "Our own script averages the atoms' charges, and gives any maximum of the density on a bond between two like atoms of a non-metal or metalloid to those atoms.", "Electrons between the atoms, as in an electride, count as an atom's unless the density has a maximum there.", "The values leave out spin–orbit coupling."], "values": {"mean_charges_e": {"La": 1.58, "Pt": -1.27, "Sb": -0.62}, "mean_basin_volumes_Å3": {"La": 21.0, "Pt": 25.8, "Sb": 30.4}}, "structure": {"cell": {"a": 7.785, "c": 4.089}, "sites": [["La", "4g", 0.1795, 0.6795, 0], ["Pt", "4h", 0.374, 0.874, 0.5], ["Sb", "2b", 0, 0, 0.5]], "relaxed_in": "r²SCAN", "starting_structure": "a calculated one from the Alexandria database"}, "ground_state": {"method": "r²SCAN", "program": "our DFT code", "energy_above_hull_meV_per_atom": 65, "magnetic_order": "none"}, "run_times": {"this_property": ["Our DFT code, r²SCAN single point with Bader charges (10 atoms, 350 k-points): 33 s on 4 vCPUs (AMD EPYC)."]}}